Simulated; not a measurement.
{"formula": "Y2ZnGa", "space_group": "P4/mmm", "property": "plasma frequency and Fermi velocity", "method": {"name": "r²SCAN", "program": "The DFT code and BoltzTraP2 26.3.1", "known_error": "In our tests on 28 metals, its plasma frequencies missed the measured ones by 13% in the median and were mostly too high, most of all in the magnets Fe and FeSn, at 1.7 and 2.6 times the measured."}, "notes": ["BoltzTraP2 interpolated the bands from 216 irreducible k-points. The sums over the Fermi surface are at 300 K, without spin–orbit coupling. The plasma frequency is Drude's, unscreened. All electrons are taken to have one mean free path λ, which isn't calculated. Correlations that make electrons heavier are left out."], "caution": "The crystal's structure or ground state is in some doubt; see the notes after the results.", "values": {"plasma_frequency_eV": 3.78, "rms_fermi_velocity_1e5_m_per_s": 4.59, "resistivity_times_mean_free_path_1e-16_ohm_m2": 17.9, "lowest_plasma_frequency_eV": 3.46, "highest_plasma_frequency_eV": 3.93, "resistivity_times_mean_free_path_along_best_axis_1e-16_ohm_m2": 16.0, "resistivity_times_mean_free_path_along_worst_axis_1e-16_ohm_m2": 23.2}, "structure": {"cell": {"a": 3.565, "c": 7.131}, "sites": [["Y", "2g", 0, 0, 0.2487], ["Zn", "1c", 0.5, 0.5, 0], ["Ga", "1d", 0.5, 0.5, 0.5]], "relaxed_in": "r²SCAN", "starting_structure": "a calculated one from the Alexandria database"}, "ground_state": {"method": "r²SCAN", "program": "dft", "energy_above_hull_meV_per_atom": 42, "magnetic_order": "none"}, "notes_on_the_results": {"notes": ["The plasma frequency is 3.93 eV in the ab plane and 3.46 along c, with a root mean square of 3.78. On their own k-mesh, these sums have 0.59 states per eV and atom at the Fermi level.", "The resistivity times λ is 16.0 × 10⁻¹⁶ Ω m² in the ab plane and 23.2 along c, with a harmonic mean of 17.9.", "The remaining notes are on the crystal's structure and ground state.", "Another structure of this formula, one from the Materials Project in space group Fm-3m, lies 13 meV per atom below the crystal."]}, "run_times": {"this_property": ["r²SCAN single point with band energies, 3 runs (4 atoms, 486 k-points): from 8 s (bands at 90 k-points) to 14 s (bands at 320 k-points) on 4 vCPUs (AMD EPYC), summing to 31 s.", "BoltzTraP2, band interpolation and Boltzmann transport, 2 runs (4 atoms, 5 bands): 8 s (90 irreducible k-points) and 8 s (216 irreducible k-points) on 4 vCPUs (AMD EPYC).", "Together these used 3.1 vCPU-minutes."]}}